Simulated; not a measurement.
{"formula": "La3MgFe8", "space_group": "R3m", "property": "magnetocrystalline anisotropy and orbital moments", "method": {"name": "r²SCAN with spin–orbit coupling, in the projected form, by second variation, summed by tetrahedra, without the spins' canting", "program": "dft", "known_error": "On 20 ferromagnetic metals in our tests, given their measured structures and orders, it had the measured easy direction for 16 and the anisotropy constant within a factor of two for 10, but another order can reverse its sign. r²SCAN has no unique form for spins that can tilt. On 60 random magnets with small cells, in the DFT code but with smearing, older PAW data and coarser k-meshes, the spin–orbit part in its multicollinear form, which we trust less, differed from the projected form's by a median of 21%, and had the other sign for 6."}, "notes": ["The anisotropy field is 2K/M, the magnetic hardness is √(K/μ₀M²), and the bound on the energy product is for a coercivity as large as that field.", "The anisotropy is for 0 K, and includes the dipolar energy. We haven't tested the orbital moments against measurements.", "An element's sites are numbered as they come in the structure.", "The remaining notes are on the crystal's structure and ground state.", "r²SCAN puts the magnetic metals Cr, Fe and Co too low in energy beside many of their compounds, so one that has been made can seem unstable, most of all where that element is among its competing phases.", "r²SCAN can give a metal moments that are too large, or that the real one lacks, and can choose the wrong order."], "structure": {"cell": {"a": 5.247, "c": 25.749}, "sites": [["La", "3a", 0, 0, 0], ["La", "3a", 0, 0, 0.1279], ["La", "3a", 0, 0, 0.5064], ["Mg", "3a", 0, 0, 0.6297], ["Fe", "3a", 0, 0, 0.316], ["Fe", "3a", 0, 0, 0.8158], ["Fe", "9b", 0.1686, 0.8314, 0.397], ["Fe", "9b", 0.1675, 0.8325, 0.9023]], "relaxed_in": "r²SCAN", "starting_structure": "a guess, made by putting other elements into a known structure and scaling its cell"}, "values": {"anisotropy_constant_MJ_per_m3": 0.07, "anisotropy_energy_meV_per_magnetic_atom": 0.011, "easy_axis": "c", "direction_is_clear_of_the_k_point_error": true, "anisotropy_field_T": 0.18, "magnetic_hardness_parameter": 0.3, "bound_on_the_energy_product_kJ_per_m3": 115, "spin_magnetisation_T": 0.98, "orbital_moments_μB": {"spins along c": {"La1": -0.012, "La2": -0.02, "La3": -0.014, "Fe1": 0.033, "Fe2": 0.023, "Fe3": 0.05, "Fe4": 0.046}, "spins along a": {"La1": -0.015, "La2": -0.017, "La3": -0.013, "Fe1": 0.048, "Fe2": 0.052, "Fe3": 0.042, "Fe4": 0.04}}}, "ground_state": {"method": "r²SCAN", "program": "dft", "energy_above_hull_meV_per_atom": 229, "magnetic_order": "ferromagnetic"}, "notes_on_the_results": {"notes": ["Spin–orbit coupling is added to the collinear state by second variation. In r²SCAN the spin moments within atomic spheres are La1 −0.35, La2 −0.49, La3 −0.42, Mg −0.18, Fe1 2.64, Fe2 2.66, Fe3 2.65, Fe4 2.67 μB. The magnetic atoms are taken to be those of Fe1, Fe2, Fe3 and Fe4.", "The easy axis is c. Spins at right angles to it, along a, cost 0.0112 meV per magnetic atom more, so K = 0.070 MJ/m³, to within about 0.025 from the k-points and how they are summed.", "In meV per magnetic atom, the energy along a less that along c is made of +0.0187 from spin–orbit coupling in second variation with smearing, −0.0068 from removing the smearing and −0.0007 from the dipolar fields between the atoms (without a sample's shape). Half the change in each element's spin–orbit energy is La +0.0332, Mg −0.0002, Fe −0.0149. That splits what two elements cause together equally between them, and would add up to the first part if second order were exact.", "Orbital moments are means over a site's atoms, projected on orthogonalised (Löwdin) atomic orbitals, in second variation, and positive where parallel to the atom's spin.", "The dipolar part is summed over the spin density of the run without spin–orbit coupling. It leaves out each atom's field on itself, taking an atom to be all the points that lie nearest to it.", "In its projected form, r²SCAN sees the spin density only along the direction that is being tested, so a tilt of the spins away from that direction has no exchange field. Symmetry lets the spins cant when they lie along some of these directions. The projected form leaves out the energy of that canting, which can exceed the whole anisotropy, and reverse its sign.", "The finest k-mesh has 5,292 points. The directions' energies are summed on it by tetrahedra, which have no smearing but converge more slowly with the k-mesh. The density, the spin and orbital moments and the elements' shares have a Gaussian smearing of 0.1 eV. The PAW data and the cutoff, of 561 eV, are the defaults of the DFT code."]}, "run_times": {"this_property": ["r²SCAN single point (12 atoms, 196 k-points, spin-polarised): 54 s on 4 vCPUs (Intel Xeon).", "NumPy and SciPy, dipolar sum over the spin density: 8 s on 4 vCPUs (Intel Xeon).", "r²SCAN single point with force-theorem magnetic anisotropy, continued from the converged state, 2 runs (12 atoms, 196 k-points, spin-polarised): 11 min (1,568-point k-mesh for the non-self-consistent bands) and 26 min (5,292-point k-mesh for the non-self-consistent bands) on 4 vCPUs (Intel Xeon).", "Together these used 2.6 vCPU-hours."]}}